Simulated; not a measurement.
{"material": "amorphous Ga₀.₆Sr₀.₄O₁.₃ on 4H-SiC", "family": "amorphous insulators on GaN and silicon carbide", "design": {"channel": "4H-SiC", "host": "Ga", "guest": "Sr", "share": 0.4, "nitrogen": 0}, "what": "one periodic stack of amorphous Ga₀.₆Sr₀.₄O₁.₃ and 4H-SiC(0001), with two interfaces", "formula": "Ga28Sr19C120H24O73Si120", "method": "Quenched from the melt with the learned potential PET-MAD, and partly relaxed in r²SCAN with the channel's inner planes held. The barriers use this stack's line-up, HSE06 edges for the channel, and dielectric-dependent PBE0 edges for the vibrating glass. The channel is two mirrored halves, whose backs are capped with hydrogen and face each other across a gap.", "check_against_measurements": {"summary": "Barriers for holes were compared with 18 photoemission values from three groups, mostly of simple oxides on GaN. A change of insulator within one group's values was 0.63 eV off, against 1.03 eV for predicting no change, but among the metal oxides alone it was hardly better than predicting no change. Barriers for electrons failed the same check (1.6 eV off, no better than no change), and oxynitrides, the interface's own dipole and the other properties are unchecked.", "properties": {"barrier for holes": {"bar": "missed, with an error in a change of 0.63 eV, where 0.5 was allowed and predicting no change gives 1.03", "least_change_taken_as_resolved": "0.65 eV"}}, "failed": {"barrier for electrons": "an error in a change of 1.63 eV, against a bar of 0.50 and 1.60 for predicting no change"}}, "known_limit": "Against 12 measured cases on GaN and SiC, ten of this method's conduction edges were within about 0.8 eV, as often high as low. MgO's was about 3 eV too low, and that of an oxide of Al and Ti 1.5 eV too high. So a change in the barrier for electrons between insulators was no better than predicting none.", "caveats": ["By our own rule, a cell is partly crystallised if its cations' strongest Bragg peak is over half a perfect crystal's. Glassy ones have 0.15 to 0.4 of it, and some lie between.", "The hybrid's gaps of these glasses can miss those of real films by about 2 eV either way. Silica's is 9.9 eV against a measured 8.9 (Afanas'ev and Stesmans, 2000), and MgO's barriers on GaN are 2.3 eV for holes and 0.1 for electrons, against a measured 1.2 and 2.8 (Supardan and colleagues, 2019)."], "quench_ps": 13.8, "partly_crystallised": false, "strongest_bragg_peak_of_the_cations": 0.14, "barriers_ev": {"electrons": -0.622, "holes": 2.496}, "r2scan_gap_at_one_k_point_ev": 2.004, "largest_force_left_ev_angstrom": 0.096, "structure_from_learned_potential": {"lattice_angstrom": [[9.228, 5.328, 0.0], [-9.228, 5.328, 0.0], [0.0, 0.0, 47.594]], "sites_fractional": [["Si", 0.998, 0.5053, 0.5764], ["Si", 0.168, 0.8357, 0.5766], ["Si", 0.0011, 0.002, 0.5769], ["Si", 0.1659, 0.3381, 0.5757], ["Si", 0.3334, 0.6692, 0.5763], ["Si", 0.3385, 0.1699, 0.5758], ["Si", 0.4962, 0.5015, 0.5754], ["Si", 0.6665, 0.8352, 0.576], ["Si", 0.5051, 0.0075, 0.5749], ["Si", 0.668, 0.3405, 0.5756], ["Si", 0.8333, 0.6679, 0.5758], ["Si", 0.8395, 0.1709, 0.5776], ["C", 0.1673, 0.6694, 0.563], ["C", 0.3351, 0.0029, 0.5627], ["C", 0.1686, 0.1695, 0.5639], ["C", 0.3313, 0.503, 0.5623], ["C", 0.5012, 0.8367, 0.5629], ["C", 0.5005, 0.3363, 0.5622], ["C", 0.6653, 0.6681, 0.5628], ["C", 0.8347, 0.0024, 0.5632], ["C", 0.6725, 0.1729, 0.5634], ["C", 0.833, 0.5034, 0.5619], ["C", 0.0019, 0.8362, 0.5632], ["C", 0.0005, 0.3373, 0.5631], ["Si", 0.1666, 0.667, 0.5233], ["Si", 0.3333, 0.0003, 0.523], ["Si", 0.1668, 0.1668, 0.5234], ["Si", 0.3326, 0.5006, 0.5228], ["Si", 0.5002, 0.8337, 0.5231], ["Si", 0.5001, 0.3338, 0.5228], ["Si", 0.6664, 0.6668, 0.5231], ["Si", 0.8335, 0.0004, 0.5233], ["Si", 0.6682, 0.1678, 0.5233], ["Si", 0.8332, 0.5006, 0.5228], ["Si", 0.0004, 0.8338, 0.5233], ["Si", 0.9999, 0.3339, 0.5233], ["C", 0.1667, 0.5, 0.5098], ["C", 0.3333, 0.8333, 0.5098], ["C", 0.1667, 1.0, 0.5098], ["C", 0.3333, 0.3333, 0.5098], ["C", 0.5, 0.6667, 0.5098], ["C", 0.5, 0.1667, 0.5098], ["C", 0.6667, 0.5, 0.5098], ["C", 0.8333, 0.8333, 0.5098], ["C", 0.6667, 1.0, 0.5098], ["C", 0.8333, 0.3333, 0.5098], ["C", 0.0, 0.6667, 0.5098], ["C", 0.0, 0.1667, 0.5098], ["Si", 0.1667, 0.5, 0.47], ["Si", 0.3333, 0.8333, 0.47], ["Si", 0.1667, 1.0, 0.47], ["Si", 0.3333, 0.3333, 0.47], ["Si", 0.5, 0.6667, 0.47], ["Si", 0.5, 0.1667, 0.47], ["Si", 0.6667, 0.5, 0.47], ["Si", 0.8333, 0.8333, 0.47], ["Si", 0.6667, 1.0, 0.47], ["Si", 0.8333, 0.3333, 0.47], ["Si", 0.0, 0.6667, 0.47], ["Si", 0.0, 0.1667, 0.47], ["C", 0.1667, 0.6667, 0.4567], ["C", 0.3333, 0.0, 0.4567], ["C", 0.1667, 0.1667, 0.4567], ["C", 0.3333, 0.5, 0.4567], ["C", 0.5, 0.8333, 0.4567], ["C", 0.5, 0.3333, 0.4567], ["C", 0.6667, 0.6667, 0.4567], ["C", 0.8333, 0.0, 0.4567], ["C", 0.6667, 0.1667, 0.4567], ["C", 0.8333, 0.5, 0.4567], ["C", 0.0, 0.8333, 0.4567], ["C", 0.0, 0.3333, 0.4567], ["Si", 0.1667, 0.6667, 0.4171], ["Si", 0.3333, 0.0, 0.4171], ["Si", 0.1667, 0.1667, 0.4171], ["Si", 0.3333, 0.5, 0.4171], ["Si", 0.5, 0.8333, 0.4171], ["Si", 0.5, 0.3333, 0.4171], ["Si", 0.6667, 0.6667, 0.4171], ["Si", 0.8333, 0.0, 0.4171], ["Si", 0.6667, 0.1667, 0.4171], ["Si", 0.8333, 0.5, 0.4171], ["Si", 0.0, 0.8333, 0.4171], ["Si", 0.0, 0.3333, 0.4171], ["C", 1.0, 0.5, 0.404], ["C", 0.1667, 0.8333, 0.404], ["C", 0.0, 0.0, 0.404], ["C", 0.1667, 0.3333, 0.404], ["C", 0.3333, 0.6667, 0.404], ["C", 0.3333, 0.1667, 0.404], ["C", 0.5, 0.5, 0.404], ["C", 0.6667, 0.8333, 0.404], ["C", 0.5, 1.0, 0.404], ["C", 0.6667, 0.3333, 0.404], ["C", 0.8333, 0.6667, 0.404], ["C", 0.8333, 0.1667, 0.404], ["Si", 1.0, 0.5, 0.3642], ["Si", 0.1667, 0.8333, 0.3642], ["Si", 0.0, 0.0, 0.3642], ["Si", 0.1667, 0.3333, 0.3642], ["Si", 0.3333, 0.6667, 0.3642], ["Si", 0.3333, 0.1667, 0.3642], ["Si", 0.5, 0.5, 0.3642], ["Si", 0.6667, 0.8333, 0.3642], ["Si", 0.5, 1.0, 0.3642], ["Si", 0.6667, 0.3333, 0.3642], ["Si", 0.8333, 0.6667, 0.3642], ["Si", 0.8333, 0.1667, 0.3642], ["C", 0.1667, 0.6667, 0.3509], ["C", 0.3333, 0.0, 0.3509], ["C", 0.1667, 0.1667, 0.3509], ["C", 0.3333, 0.5, 0.3509], ["C", 0.5, 0.8333, 0.3509], ["C", 0.5, 0.3333, 0.3509], ["C", 0.6667, 0.6667, 0.3509], ["C", 0.8333, 0.0, 0.3509], ["C", 0.6667, 0.1667, 0.3509], ["C", 0.8333, 0.5, 0.3509], ["C", 0.0, 0.8333, 0.3509], ["C", 0.0, 0.3333, 0.3509], ["H", 0.1667, 0.6667, 0.3284], ["H", 0.3333, 0.0, 0.3284], ["H", 0.1667, 0.1667, 0.3284], ["H", 0.3333, 0.5, 0.3284], ["H", 0.5, 0.8333, 0.3284], ["H", 0.5, 0.3333, 0.3284], ["H", 0.6667, 0.6667, 0.3284], ["H", 0.8333, 0.0, 0.3284], ["H", 0.6667, 0.1667, 0.3284], ["H", 0.8333, 0.5, 0.3284], ["H", 0.0, 0.8333, 0.3284], ["H", 0.0, 0.3333, 0.3284], ["Si", 0.0022, 0.5038, 0.0002], ["Si", 0.1652, 0.8356, 0.0012], ["Si", 0.9994, 0.0018, 0.9995], ["Si", 0.1666, 0.336, 0.9998], ["Si", 0.3339, 0.668, 0.0003], ["Si", 0.3333, 0.1673, 0.0007], ["Si", 0.5019, 0.5032, 0.0012], ["Si", 0.6654, 0.834, 0.0004], ["Si", 0.4992, 0.0018, 0.9995], ["Si", 0.6714, 0.3365, 0.999], ["Si", 0.8328, 0.6702, 0.9974], ["Si", 0.8335, 0.1669, 0.0009], ["C", 0.1674, 0.6685, 0.0135], ["C", 0.3342, 0.002, 0.0136], ["C", 0.1665, 0.1687, 0.0129], ["C", 0.3329, 0.5013, 0.0135], ["C", 0.4994, 0.8356, 0.0132], ["C", 0.503, 0.3345, 0.0128], ["C", 0.6676, 0.6689, 0.0133], ["C", 0.8332, 0.0013, 0.0134], ["C", 0.6667, 0.1677, 0.0126], ["C", 0.8345, 0.5035, 0.0124], ["C", 0.9985, 0.8352, 0.0129], ["C", 0.0, 0.3347, 0.013], ["Si", 0.1666, 0.6668, 0.053], ["Si", 0.3336, 0.0004, 0.0531], ["Si", 0.1664, 0.1669, 0.0528], ["Si", 0.3331, 0.5003, 0.053], ["Si", 0.4998, 0.8337, 0.0529], ["Si", 0.501, 0.3335, 0.0528], ["Si", 0.6673, 0.6671, 0.0528], ["Si", 0.8334, 0.0002, 0.053], ["Si", 0.6664, 0.1668, 0.0528], ["Si", 0.8333, 0.501, 0.0524], ["Si", 0.9992, 0.8334, 0.0526], ["Si", 0.0001, 0.3335, 0.0529], ["C", 0.1667, 0.5, 0.066], ["C", 0.3333, 0.8333, 0.066], ["C", 0.1667, 1.0, 0.066], ["C", 0.3333, 0.3333, 0.066], ["C", 0.5, 0.6667, 0.066], ["C", 0.5, 0.1667, 0.066], ["C", 0.6667, 0.5, 0.066], ["C", 0.8333, 0.8333, 0.066], ["C", 0.6667, 1.0, 0.066], ["C", 0.8333, 0.3333, 0.066], ["C", 0.0, 0.6667, 0.066], ["C", 0.0, 0.1667, 0.066], ["Si", 0.1667, 0.5, 0.1058], ["Si", 0.3333, 0.8333, 0.1058], ["Si", 0.1667, 1.0, 0.1058], ["Si", 0.3333, 0.3333, 0.1058], ["Si", 0.5, 0.6667, 0.1058], ["Si", 0.5, 0.1667, 0.1058], ["Si", 0.6667, 0.5, 0.1058], ["Si", 0.8333, 0.8333, 0.1058], ["Si", 0.6667, 1.0, 0.1058], ["Si", 0.8333, 0.3333, 0.1058], ["Si", 0.0, 0.6667, 0.1058], ["Si", 0.0, 0.1667, 0.1058], ["C", 0.1667, 0.6667, 0.1191], ["C", 0.3333, 0.0, 0.1191], ["C", 0.1667, 0.1667, 0.1191], ["C", 0.3333, 0.5, 0.1191], ["C", 0.5, 0.8333, 0.1191], ["C", 0.5, 0.3333, 0.1191], ["C", 0.6667, 0.6667, 0.1191], ["C", 0.8333, 0.0, 0.1191], ["C", 0.6667, 0.1667, 0.1191], ["C", 0.8333, 0.5, 0.1191], ["C", 0.0, 0.8333, 0.1191], ["C", 0.0, 0.3333, 0.1191], ["Si", 0.1667, 0.6667, 0.1587], ["Si", 0.3333, 0.0, 0.1587], ["Si", 0.1667, 0.1667, 0.1587], ["Si", 0.3333, 0.5, 0.1587], ["Si", 0.5, 0.8333, 0.1587], ["Si", 0.5, 0.3333, 0.1587], ["Si", 0.6667, 0.6667, 0.1587], ["Si", 0.8333, 0.0, 0.1587], ["Si", 0.6667, 0.1667, 0.1587], ["Si", 0.8333, 0.5, 0.1587], ["Si", 0.0, 0.8333, 0.1587], ["Si", 0.0, 0.3333, 0.1587], ["C", 1.0, 0.5, 0.1718], ["C", 0.1667, 0.8333, 0.1718], ["C", 0.0, 0.0, 0.1718], ["C", 0.1667, 0.3333, 0.1718], ["C", 0.3333, 0.6667, 0.1718], ["C", 0.3333, 0.1667, 0.1718], ["C", 0.5, 0.5, 0.1718], ["C", 0.6667, 0.8333, 0.1718], ["C", 0.5, 1.0, 0.1718], ["C", 0.6667, 0.3333, 0.1718], ["C", 0.8333, 0.6667, 0.1718], ["C", 0.8333, 0.1667, 0.1718], ["Si", 1.0, 0.5, 0.2116], ["Si", 0.1667, 0.8333, 0.2116], ["Si", 0.0, 0.0, 0.2116], ["Si", 0.1667, 0.3333, 0.2116], ["Si", 0.3333, 0.6667, 0.2116], ["Si", 0.3333, 0.1667, 0.2116], ["Si", 0.5, 0.5, 0.2116], ["Si", 0.6667, 0.8333, 0.2116], ["Si", 0.5, 1.0, 0.2116], ["Si", 0.6667, 0.3333, 0.2116], ["Si", 0.8333, 0.6667, 0.2116], ["Si", 0.8333, 0.1667, 0.2116], ["C", 0.1667, 0.6667, 0.2249], ["C", 0.3333, 0.0, 0.2249], ["C", 0.1667, 0.1667, 0.2249], ["C", 0.3333, 0.5, 0.2249], ["C", 0.5, 0.8333, 0.2249], ["C", 0.5, 0.3333, 0.2249], ["C", 0.6667, 0.6667, 0.2249], ["C", 0.8333, 0.0, 0.2249], ["C", 0.6667, 0.1667, 0.2249], ["C", 0.8333, 0.5, 0.2249], ["C", 0.0, 0.8333, 0.2249], ["C", 0.0, 0.3333, 0.2249], ["H", 0.1667, 0.6667, 0.2473], ["H", 0.3333, 0.0, 0.2473], ["H", 0.1667, 0.1667, 0.2473], ["H", 0.3333, 0.5, 0.2473], ["H", 0.5, 0.8333, 0.2473], ["H", 0.5, 0.3333, 0.2473], ["H", 0.6667, 0.6667, 0.2473], ["H", 0.8333, 0.0, 0.2473], ["H", 0.6667, 0.1667, 0.2473], ["H", 0.8333, 0.5, 0.2473], ["H", 0.0, 0.8333, 0.2473], ["H", 0.0, 0.3333, 0.2473], ["O", 0.8321, 0.6735, 0.6099], ["O", 0.5268, 0.8353, 0.7509], ["O", 0.2612, 0.7899, 0.9154], ["O", 0.653, 0.406, 0.7256], ["O", 0.4014, 0.837, 0.66], ["O", 0.5547, 0.1588, 0.8818], ["O", 0.2327, 0.5206, 0.8749], ["O", 0.8339, 0.1659, 0.9652], ["O", 0.0404, 0.1227, 0.8501], ["Sr", 0.6725, 0.7184, 0.7386], ["Ga", 0.5732, 0.2535, 0.8491], ["O", 0.9928, 0.9967, 0.6117], ["Sr", 0.2711, 0.2911, 0.873], ["O", 0.8184, 0.6332, 0.8937], ["O", 0.4018, 0.1012, 0.7223], ["Ga", 0.3266, 0.8334, 0.9505], ["O", 0.3333, 0.1751, 0.9662], ["Ga", 0.4042, 0.1213, 0.803], ["Ga", 0.3192, 0.3222, 0.6283], ["O", 0.4872, 0.9991, 0.9645], ["O", 0.6794, 0.164, 0.7558], ["O", 0.1487, 0.0113, 0.8906], ["Ga", 0.8261, 0.9972, 0.9485], ["Sr", 0.1551, 0.8915, 0.7359], ["Ga", 0.6586, 0.0096, 0.7346], ["O", 0.1233, 0.8619, 0.8422], ["O", 0.854, 0.1733, 0.6121], ["O", 0.435, 0.5912, 0.7107], ["O", 0.0047, 0.4959, 0.9658], ["Ga", 0.8333, 0.4124, 0.6354], ["O", 0.0658, 0.3312, 0.7981], ["Ga", 0.9565, 0.1909, 0.8264], ["O", 0.5678, 0.1293, 0.8195], ["Sr", 0.9523, 0.4952, 0.8681], ["Ga", 0.8767, 0.7131, 0.6777], ["O", 0.5258, 0.5637, 0.8592], ["O", 0.1759, 0.3438, 0.9649], ["O", 0.2287, 0.5762, 0.7583], ["Ga", 0.3694, 0.6981, 0.7295], ["O", 0.6088, 0.0298, 0.6989], ["O", 0.7954, 0.9349, 0.9133], ["O", 0.0042, 0.533, 0.7099], ["Ga", 0.552, 0.226, 0.7447], ["O", 0.9836, 0.3824, 0.6552], ["O", 0.3574, 0.6034, 0.8154], ["Ga", 0.4157, 0.9742, 0.6919], ["O", 0.6717, 0.2405, 0.6543], ["O", 0.8269, 0.9934, 0.7319], ["O", 0.4941, 0.4985, 0.9671], ["Ga", 0.0101, 0.2385, 0.6401], ["O", 0.4709, 0.4922, 0.6092], ["Ga", 0.3989, 0.6422, 0.8554], ["O", 0.1282, 0.086, 0.7087], ["O", 0.333, 0.6753, 0.9657], ["Sr", 0.121, 0.64, 0.6651], ["O", 0.9857, 0.5125, 0.61], ["Sr", 0.5007, 0.1958, 0.9288], ["Sr", 0.024, 0.1265, 0.7672], ["Ga", 0.8341, 0.8434, 0.8064], ["O", 0.8774, 0.7143, 0.7178], ["O", 0.1823, 0.8403, 0.6111], ["O", 0.9068, 0.3529, 0.912], ["O", 0.8362, 0.0242, 0.8038], ["Sr", 0.6472, 0.6507, 0.9287], ["Sr", 0.1776, 0.5197, 0.9256], ["Ga", 0.5125, 0.239, 0.6402], ["O", 0.708, 0.4508, 0.8408], ["O", 0.0324, 0.2843, 0.7284], ["O", 0.4747, 0.2692, 0.7762], ["O", 0.8297, 0.676, 0.9637], ["Ga", 0.1819, 0.5374, 0.7981], ["O", 0.399, 0.36, 0.9163], ["Ga", 0.3475, 0.8524, 0.6246], ["Sr", 0.3251, 0.9218, 0.8721], ["Sr", 0.813, 0.2924, 0.6938], ["O", 0.5057, 0.013, 0.6095], ["O", 0.6862, 0.3304, 0.964], ["O", 0.9989, 0.8705, 0.7864], ["Sr", 0.7969, 0.3383, 0.7989], ["O", 0.4653, 0.3756, 0.6563], ["Ga", 0.3341, 0.3374, 0.9513], ["O", 0.6713, 0.8331, 0.6111], ["Ga", 0.0545, 0.4594, 0.7401], ["O", 0.669, 0.8419, 0.9662], ["Ga", 0.8379, 0.8309, 0.6257], ["O", 0.0756, 0.6172, 0.8118], ["O", 0.17, 0.209, 0.6553], ["Ga", 0.0304, 0.9479, 0.8597], ["O", 0.2917, 0.7992, 0.7123], ["Sr", 0.5049, 0.642, 0.6495], ["O", 0.2915, 0.9365, 0.7889], ["O", 0.6663, 0.3524, 0.6099], ["Ga", 0.971, 0.1139, 0.7052], ["Ga", 0.113, 0.8067, 0.806], ["O", 0.3619, 0.0798, 0.6656], ["O", 0.918, 0.488, 0.7605], ["Ga", 0.8506, 0.5383, 0.7293], ["Sr", 0.498, 0.4761, 0.8083], ["O", 0.7658, 0.7834, 0.6618], ["Sr", 0.7273, 0.0525, 0.8772], ["O", 0.3914, 0.2258, 0.8346], ["O", 0.8385, 0.808, 0.8451], ["O", 0.0694, 0.8487, 0.6709], ["Sr", 0.6699, 0.0124, 0.6473], ["O", 0.341, 0.6821, 0.6109], ["O", 0.6684, 0.7089, 0.79], ["O", 0.4976, 0.8402, 0.8562], ["O", 0.9891, 0.0048, 0.965], ["O", 0.1717, 0.8396, 0.9671], ["Ga", 0.8526, 0.3412, 0.9476], ["Ga", 0.7213, 0.6183, 0.8616], ["Sr", 0.3857, 0.3286, 0.7036], ["O", 0.848, 0.5403, 0.6648], ["O", 0.1663, 0.3369, 0.6108], ["O", 0.8589, 0.2644, 0.8446], ["Sr", 0.5377, 0.8828, 0.8028], ["Ga", 0.17, 0.0447, 0.6696], ["O", 0.8965, 0.1137, 0.6715], ["Sr", 0.0205, 0.8403, 0.9281], ["O", 0.3537, 0.1822, 0.611]]}, "structure_after_r2scan": {"lattice_angstrom": [[9.228, 5.328, 0.0], [-9.228, 5.328, 0.0], [0.0, 0.0, 47.594]], "sites_fractional": [["Si", 0.9969, 0.5006, 0.5763], ["Si", 0.1654, 0.8318, 0.5763], ["Si", 0.9982, 0.998, 0.5766], ["Si", 0.1641, 0.3331, 0.5755], ["Si", 0.331, 0.6647, 0.576], ["Si", 0.3369, 0.1651, 0.5752], ["Si", 0.494, 0.4968, 0.5754], ["Si", 0.6643, 0.8304, 0.5758], ["Si", 0.5023, 0.0028, 0.5746], ["Si", 0.6662, 0.3359, 0.5752], ["Si", 0.8317, 0.6636, 0.5754], ["Si", 0.836, 0.166, 0.5769], ["C", 0.1652, 0.6656, 0.5629], ["C", 0.333, 0.9987, 0.5624], ["C", 0.1669, 0.1653, 0.5638], ["C", 0.3295, 0.4989, 0.5623], ["C", 0.4994, 0.8329, 0.5629], ["C", 0.4991, 0.3328, 0.5621], ["C", 0.6634, 0.6638, 0.5628], ["C", 0.8323, 0.9983, 0.563], ["C", 0.6696, 0.1686, 0.5632], ["C", 0.832, 0.4995, 0.562], ["C", 0.9999, 0.833, 0.5631], ["C", 0.999, 0.3333, 0.5631], ["Si", 0.1662, 0.6662, 0.5232], ["Si", 0.333, 0.9996, 0.5228], ["Si", 0.1665, 0.166, 0.5233], ["Si", 0.3322, 0.5, 0.5228], ["Si", 0.5, 0.833, 0.523], ["Si", 0.5001, 0.3334, 0.5227], ["Si", 0.6659, 0.6659, 0.5231], ["Si", 0.833, 0.9996, 0.5232], ["Si", 0.6677, 0.1671, 0.5231], ["Si", 0.8331, 0.5, 0.5228], ["Si", 0.0002, 0.8334, 0.5232], ["Si", 0.9998, 0.3335, 0.5232], ["C", 0.1667, 0.5, 0.5098], ["C", 0.3333, 0.8333, 0.5098], ["C", 0.1667, 1.0, 0.5098], ["C", 0.3333, 0.3333, 0.5098], ["C", 0.5, 0.6667, 0.5098], ["C", 0.5, 0.1667, 0.5098], ["C", 0.6667, 0.5, 0.5098], ["C", 0.8333, 0.8333, 0.5098], ["C", 0.6667, 1.0, 0.5098], ["C", 0.8333, 0.3333, 0.5098], ["C", 0.0, 0.6667, 0.5098], ["C", 0.0, 0.1667, 0.5098], ["Si", 0.1667, 0.5, 0.47], ["Si", 0.3333, 0.8333, 0.47], ["Si", 0.1667, 1.0, 0.47], ["Si", 0.3333, 0.3333, 0.47], ["Si", 0.5, 0.6667, 0.47], ["Si", 0.5, 0.1667, 0.47], ["Si", 0.6667, 0.5, 0.47], ["Si", 0.8333, 0.8333, 0.47], ["Si", 0.6667, 1.0, 0.47], ["Si", 0.8333, 0.3333, 0.47], ["Si", 0.0, 0.6667, 0.47], ["Si", 0.0, 0.1667, 0.47], ["C", 0.1667, 0.6667, 0.4567], ["C", 0.3333, 0.0, 0.4567], ["C", 0.1667, 0.1667, 0.4567], ["C", 0.3333, 0.5, 0.4567], ["C", 0.5, 0.8333, 0.4567], ["C", 0.5, 0.3333, 0.4567], ["C", 0.6667, 0.6667, 0.4567], ["C", 0.8333, 0.0, 0.4567], ["C", 0.6667, 0.1667, 0.4567], ["C", 0.8333, 0.5, 0.4567], ["C", 0.0, 0.8333, 0.4567], ["C", 0.0, 0.3333, 0.4567], ["Si", 0.1667, 0.6667, 0.4171], ["Si", 0.3333, 0.0, 0.4171], ["Si", 0.1667, 0.1667, 0.4171], ["Si", 0.3333, 0.5, 0.4171], ["Si", 0.5, 0.8333, 0.4171], ["Si", 0.5, 0.3333, 0.4171], ["Si", 0.6667, 0.6667, 0.4171], ["Si", 0.8333, 0.0, 0.4171], ["Si", 0.6667, 0.1667, 0.4171], ["Si", 0.8333, 0.5, 0.4171], ["Si", 0.0, 0.8333, 0.4171], ["Si", 0.0, 0.3333, 0.4171], ["C", 1.0, 0.5, 0.404], ["C", 0.1667, 0.8333, 0.404], ["C", 0.0, 0.0, 0.404], ["C", 0.1667, 0.3333, 0.404], ["C", 0.3333, 0.6667, 0.404], ["C", 0.3333, 0.1667, 0.404], ["C", 0.5, 0.5, 0.404], ["C", 0.6667, 0.8333, 0.404], ["C", 0.5, 1.0, 0.404], ["C", 0.6667, 0.3333, 0.404], ["C", 0.8333, 0.6667, 0.404], ["C", 0.8333, 0.1667, 0.404], ["Si", 1.0, 0.5, 0.3642], ["Si", 0.1667, 0.8333, 0.3642], ["Si", 0.0, 0.0, 0.3642], ["Si", 0.1667, 0.3333, 0.3642], ["Si", 0.3333, 0.6667, 0.3642], ["Si", 0.3333, 0.1667, 0.3642], ["Si", 0.5, 0.5, 0.3642], ["Si", 0.6667, 0.8333, 0.3642], ["Si", 0.5, 1.0, 0.3642], ["Si", 0.6667, 0.3333, 0.3642], ["Si", 0.8333, 0.6667, 0.3642], ["Si", 0.8333, 0.1667, 0.3642], ["C", 0.1667, 0.6667, 0.3509], ["C", 0.3333, 0.0, 0.3509], ["C", 0.1667, 0.1667, 0.3509], ["C", 0.3333, 0.5, 0.3509], ["C", 0.5, 0.8333, 0.3509], ["C", 0.5, 0.3333, 0.3509], ["C", 0.6667, 0.6667, 0.3509], ["C", 0.8333, 0.0, 0.3509], ["C", 0.6667, 0.1667, 0.3509], ["C", 0.8333, 0.5, 0.3509], ["C", 0.0, 0.8333, 0.3509], ["C", 0.0, 0.3333, 0.3509], ["H", 0.1667, 0.6667, 0.3284], ["H", 0.3333, 0.0, 0.3284], ["H", 0.1667, 0.1667, 0.3284], ["H", 0.3333, 0.5, 0.3284], ["H", 0.5, 0.8333, 0.3284], ["H", 0.5, 0.3333, 0.3284], ["H", 0.6667, 0.6667, 0.3284], ["H", 0.8333, 0.0, 0.3284], ["H", 0.6667, 0.1667, 0.3284], ["H", 0.8333, 0.5, 0.3284], ["H", 0.0, 0.8333, 0.3284], ["H", 0.0, 0.3333, 0.3284], ["Si", 0.0029, 0.5025, 0.0001], ["Si", 0.1659, 0.8338, 0.0009], ["Si", 0.0003, 0.0002, 0.9994], ["Si", 0.167, 0.3339, 0.9999], ["Si", 0.3342, 0.6656, 0.0006], ["Si", 0.3336, 0.1648, 0.0008], ["Si", 0.5011, 0.5007, 0.001], ["Si", 0.6654, 0.8327, 0.0003], ["Si", 0.4993, 0.9996, 0.9996], ["Si", 0.6717, 0.3348, 0.9991], ["Si", 0.8329, 0.6679, 0.9977], ["Si", 0.8337, 0.1656, 0.0007], ["C", 0.1678, 0.6671, 0.0135], ["C", 0.3342, 0.9999, 0.0136], ["C", 0.1669, 0.1669, 0.0129], ["C", 0.333, 0.4993, 0.0135], ["C", 0.4998, 0.8339, 0.0132], ["C", 0.5032, 0.333, 0.0128], ["C", 0.6672, 0.6671, 0.013], ["C", 0.8337, 0.0001, 0.0132], ["C", 0.6668, 0.1661, 0.0125], ["C", 0.835, 0.5019, 0.0124], ["C", 0.9993, 0.8337, 0.0127], ["C", 0.0003, 0.3332, 0.0129], ["Si", 0.1666, 0.6665, 0.053], ["Si", 0.3336, 1.0, 0.053], ["Si", 0.1664, 0.1665, 0.0527], ["Si", 0.3331, 0.4999, 0.053], ["Si", 0.4998, 0.8335, 0.0528], ["Si", 0.5012, 0.3333, 0.0527], ["Si", 0.667, 0.6667, 0.0526], ["Si", 0.8335, 1.0, 0.0529], ["Si", 0.6663, 0.1663, 0.0527], ["Si", 0.8334, 0.5006, 0.0523], ["Si", 0.9994, 0.8332, 0.0525], ["Si", 0.0002, 0.3332, 0.0528], ["C", 0.1667, 0.5, 0.066], ["C", 0.3333, 0.8333, 0.066], ["C", 0.1667, 1.0, 0.066], ["C", 0.3333, 0.3333, 0.066], ["C", 0.5, 0.6667, 0.066], ["C", 0.5, 0.1667, 0.066], ["C", 0.6667, 0.5, 0.066], ["C", 0.8333, 0.8333, 0.066], ["C", 0.6667, 1.0, 0.066], ["C", 0.8333, 0.3333, 0.066], ["C", 0.0, 0.6667, 0.066], ["C", 0.0, 0.1667, 0.066], ["Si", 0.1667, 0.5, 0.1058], ["Si", 0.3333, 0.8333, 0.1058], ["Si", 0.1667, 1.0, 0.1058], ["Si", 0.3333, 0.3333, 0.1058], ["Si", 0.5, 0.6667, 0.1058], ["Si", 0.5, 0.1667, 0.1058], ["Si", 0.6667, 0.5, 0.1058], ["Si", 0.8333, 0.8333, 0.1058], ["Si", 0.6667, 1.0, 0.1058], ["Si", 0.8333, 0.3333, 0.1058], ["Si", 0.0, 0.6667, 0.1058], ["Si", 0.0, 0.1667, 0.1058], ["C", 0.1667, 0.6667, 0.1191], ["C", 0.3333, 0.0, 0.1191], ["C", 0.1667, 0.1667, 0.1191], ["C", 0.3333, 0.5, 0.1191], ["C", 0.5, 0.8333, 0.1191], ["C", 0.5, 0.3333, 0.1191], ["C", 0.6667, 0.6667, 0.1191], ["C", 0.8333, 0.0, 0.1191], ["C", 0.6667, 0.1667, 0.1191], ["C", 0.8333, 0.5, 0.1191], ["C", 0.0, 0.8333, 0.1191], ["C", 0.0, 0.3333, 0.1191], ["Si", 0.1667, 0.6667, 0.1587], ["Si", 0.3333, 0.0, 0.1587], ["Si", 0.1667, 0.1667, 0.1587], ["Si", 0.3333, 0.5, 0.1587], ["Si", 0.5, 0.8333, 0.1587], ["Si", 0.5, 0.3333, 0.1587], ["Si", 0.6667, 0.6667, 0.1587], ["Si", 0.8333, 0.0, 0.1587], ["Si", 0.6667, 0.1667, 0.1587], ["Si", 0.8333, 0.5, 0.1587], ["Si", 0.0, 0.8333, 0.1587], ["Si", 0.0, 0.3333, 0.1587], ["C", 1.0, 0.5, 0.1718], ["C", 0.1667, 0.8333, 0.1718], ["C", 0.0, 0.0, 0.1718], ["C", 0.1667, 0.3333, 0.1718], ["C", 0.3333, 0.6667, 0.1718], ["C", 0.3333, 0.1667, 0.1718], ["C", 0.5, 0.5, 0.1718], ["C", 0.6667, 0.8333, 0.1718], ["C", 0.5, 1.0, 0.1718], ["C", 0.6667, 0.3333, 0.1718], ["C", 0.8333, 0.6667, 0.1718], ["C", 0.8333, 0.1667, 0.1718], ["Si", 1.0, 0.5, 0.2116], ["Si", 0.1667, 0.8333, 0.2116], ["Si", 0.0, 0.0, 0.2116], ["Si", 0.1667, 0.3333, 0.2116], ["Si", 0.3333, 0.6667, 0.2116], ["Si", 0.3333, 0.1667, 0.2116], ["Si", 0.5, 0.5, 0.2116], ["Si", 0.6667, 0.8333, 0.2116], ["Si", 0.5, 1.0, 0.2116], ["Si", 0.6667, 0.3333, 0.2116], ["Si", 0.8333, 0.6667, 0.2116], ["Si", 0.8333, 0.1667, 0.2116], ["C", 0.1667, 0.6667, 0.2249], ["C", 0.3333, 0.0, 0.2249], ["C", 0.1667, 0.1667, 0.2249], ["C", 0.3333, 0.5, 0.2249], ["C", 0.5, 0.8333, 0.2249], ["C", 0.5, 0.3333, 0.2249], ["C", 0.6667, 0.6667, 0.2249], ["C", 0.8333, 0.0, 0.2249], ["C", 0.6667, 0.1667, 0.2249], ["C", 0.8333, 0.5, 0.2249], ["C", 0.0, 0.8333, 0.2249], ["C", 0.0, 0.3333, 0.2249], ["H", 0.1667, 0.6667, 0.2473], ["H", 0.3333, 0.0, 0.2473], ["H", 0.1667, 0.1667, 0.2473], ["H", 0.3333, 0.5, 0.2473], ["H", 0.5, 0.8333, 0.2473], ["H", 0.5, 0.3333, 0.2473], ["H", 0.6667, 0.6667, 0.2473], ["H", 0.8333, 0.0, 0.2473], ["H", 0.6667, 0.1667, 0.2473], ["H", 0.8333, 0.5, 0.2473], ["H", 0.0, 0.8333, 0.2473], ["H", 0.0, 0.3333, 0.2473], ["O", 0.8314, 0.6674, 0.6096], ["O", 0.5181, 0.8017, 0.7501], ["O", 0.2702, 0.7788, 0.9153], ["O", 0.6422, 0.362, 0.7246], ["O", 0.3939, 0.8256, 0.6594], ["O", 0.5578, 0.1355, 0.8832], ["O", 0.2317, 0.4988, 0.8738], ["O", 0.8349, 0.1652, 0.9648], ["O", 0.0711, 0.0847, 0.841], ["Sr", 0.6623, 0.6869, 0.7377], ["Ga", 0.5822, 0.2353, 0.851], ["O", 0.986, 0.9924, 0.6116], ["Sr", 0.2643, 0.2612, 0.8729], ["O", 0.814, 0.6295, 0.8954], ["O", 0.3871, 0.0637, 0.7234], ["Ga", 0.3282, 0.8272, 0.9508], ["O", 0.3342, 0.1691, 0.9662], ["Ga", 0.4128, 0.0954, 0.8057], ["Ga", 0.3155, 0.3088, 0.6279], ["O", 0.4876, 0.9951, 0.9644], ["O", 0.6642, 0.1217, 0.7577], ["O", 0.1456, 0.9874, 0.8887], ["Ga", 0.8286, 0.9962, 0.9488], ["Sr", 0.1307, 0.8469, 0.7316], ["Ga", 0.651, 0.9777, 0.7342], ["O", 0.0997, 0.7896, 0.8454], ["O", 0.8463, 0.1659, 0.6115], ["O", 0.4297, 0.5648, 0.7085], ["O", 0.0072, 0.496, 0.9657], ["Ga", 0.8309, 0.3899, 0.6343], ["O", 0.0642, 0.2965, 0.7954], ["Ga", 0.9654, 0.1529, 0.8243], ["O", 0.5841, 0.1145, 0.8214], ["Sr", 0.9753, 0.4781, 0.866], ["Ga", 0.8722, 0.6888, 0.6763], ["O", 0.5264, 0.5375, 0.8577], ["O", 0.1759, 0.3387, 0.9648], ["O", 0.2225, 0.5389, 0.7562], ["Ga", 0.3616, 0.6674, 0.7282], ["O", 0.6026, 0.0078, 0.6989], ["O", 0.8013, 0.9339, 0.9134], ["O", 0.9986, 0.5098, 0.7094], ["Ga", 0.5407, 0.1864, 0.7457], ["O", 0.9792, 0.3578, 0.6545], ["O", 0.359, 0.5699, 0.8139], ["Ga", 0.4083, 0.9502, 0.6918], ["O", 0.6661, 0.2231, 0.6538], ["O", 0.8174, 0.9594, 0.7302], ["O", 0.4912, 0.4922, 0.9667], ["Ga", 0.0042, 0.2136, 0.6386], ["O", 0.4661, 0.4825, 0.6092], ["Ga", 0.3988, 0.6139, 0.8541], ["O", 0.1189, 0.0611, 0.7082], ["O", 0.3341, 0.67, 0.9659], ["Sr", 0.118, 0.6138, 0.6632], ["O", 0.9854, 0.5033, 0.6101], ["Sr", 0.5031, 0.1876, 0.9296], ["Sr", 0.0257, 0.0956, 0.7644], ["Ga", 0.8404, 0.8124, 0.8047], ["O", 0.8614, 0.6776, 0.7166], ["O", 0.1773, 0.8355, 0.6109], ["O", 0.9143, 0.3583, 0.9122], ["O", 0.8385, 0.9906, 0.8013], ["Sr", 0.6483, 0.6487, 0.9303], ["Sr", 0.1812, 0.5114, 0.9262], ["Ga", 0.511, 0.2265, 0.6389], ["O", 0.7185, 0.4297, 0.8429], ["O", 0.0102, 0.2496, 0.7269], ["O", 0.4658, 0.2316, 0.7771], ["O", 0.8293, 0.672, 0.9639], ["Ga", 0.1847, 0.5009, 0.7963], ["O", 0.3913, 0.3426, 0.916], ["Ga", 0.3409, 0.8438, 0.624], ["Sr", 0.3265, 0.8994, 0.8718], ["Sr", 0.8092, 0.2663, 0.6928], ["O", 0.4996, 0.0057, 0.6094], ["O", 0.6872, 0.3289, 0.9639], ["O", 0.0102, 0.8366, 0.7864], ["Sr", 0.8094, 0.3098, 0.7998], ["O", 0.4621, 0.3607, 0.6556], ["Ga", 0.3326, 0.3288, 0.9515], ["O", 0.6681, 0.8248, 0.6109], ["Ga", 0.0441, 0.428, 0.739], ["O", 0.67, 0.8411, 0.966], ["Ga", 0.8339, 0.8221, 0.6252], ["O", 0.0735, 0.5754, 0.8094], ["O", 0.1656, 0.1875, 0.6545], ["Ga", 0.0303, 0.9095, 0.8581], ["O", 0.2849, 0.7686, 0.711], ["Sr", 0.5025, 0.6253, 0.6502], ["O", 0.3077, 0.9013, 0.7973], ["O", 0.6646, 0.3433, 0.6097], ["Ga", 0.9585, 0.0827, 0.7035], ["Ga", 0.1162, 0.7687, 0.8077], ["O", 0.3597, 0.0684, 0.6667], ["O", 0.9037, 0.4501, 0.7592], ["Ga", 0.8374, 0.5031, 0.7284], ["Sr", 0.5065, 0.4484, 0.8084], ["O", 0.7652, 0.7648, 0.6614], ["Sr", 0.7182, 0.0254, 0.8764], ["O", 0.4007, 0.2017, 0.8365], ["O", 0.8364, 0.7815, 0.8438], ["O", 0.0687, 0.8277, 0.673], ["Sr", 0.6606, 0.9964, 0.646], ["O", 0.3364, 0.6751, 0.6107], ["O", 0.6777, 0.6745, 0.788], ["O", 0.4946, 0.812, 0.8546], ["O", 0.9907, 0.0017, 0.9648], ["O", 0.1738, 0.836, 0.9667], ["Ga", 0.8553, 0.3426, 0.9477], ["Ga", 0.7223, 0.596, 0.8625], ["Sr", 0.3868, 0.2984, 0.7026], ["O", 0.8481, 0.5188, 0.6638], ["O", 0.1634, 0.326, 0.6109], ["O", 0.8806, 0.232, 0.8449], ["Sr", 0.5383, 0.8606, 0.8023], ["Ga", 0.1659, 0.0245, 0.6691], ["O", 0.8879, 0.0858, 0.6695], ["Sr", 0.0167, 0.8287, 0.9286], ["O", 0.3518, 0.1721, 0.6104]]}, "definitions": "The barrier for holes is the channel's valence edge less the insulator's, and that for electrons is the insulator's conduction edge less the channel's. By our own rule, the glass's valence edge passes over one filled level for every 20 anions, which in oxides usually puts it 0.2 to 0.7 eV under the highest, and with nitrogen can put it further. Its conduction edge passes over up to as many empty levels that are spread over fewer than ten atoms.", "run_times": ["r²SCAN and HSE06 on the channel's crystal (8 atoms): 8 s on 16 vCPUs (Intel Xeon).", "melt, quench and vibrations of the glass with PET-MAD, 6 runs (115 atoms): 1,985 to 2,246 s each on 4 vCPUs (AMD EPYC).", "r²SCAN relaxation of the glass in the DFT code, 6 runs (115 atoms): 296 to 980 s each on 16 vCPUs (AMD EPYC, Intel Xeon).", "levels of the glass in the DFT code, once with HSE06 and twice with dielectric-dependent PBE0, 6 runs (115 atoms): 406 to 691 s each on 16 vCPUs (AMD EPYC, Intel Xeon).", "melt and quench of the insulator on the channel with PET-MAD, 10 runs (288 atoms): 1,038 to 6,557 s each on 16 vCPUs (AMD EPYC).", "r²SCAN relaxation of the stack in the DFT code, 10 runs (384 atoms): 240 to 430 s each on 16 vCPUs (AMD EPYC)."]}